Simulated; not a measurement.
{"formula": "BaTm2NiO5", "space_group": "Pnma", "property": "Bader charges", "method": {"name": "r²SCAN+U (U = 2.4 eV on Ni), with Bader's analysis of the density", "program": "our DFT code", "known_error": "In our tests on ten compounds of lanthanides with 4f in the core, our DFT code's charge on the lanthanide was 0.03 to 0.08 e higher than VASP's, and no other element's differed by more."}, "notes": ["A Bader charge is not an oxidation state: in a salt it's usually smaller, and in an alloy it also counts how the atoms share the space.", "Our own script averages the atoms' charges, and gives any maximum of the density on a bond between two like atoms of a non-metal or metalloid to those atoms.", "The remaining notes are on the crystal's structure and ground state.", "Tm is calculated as trivalent, with its 4f electrons held in the core, so their moment and levels are left out. Its PAW file is pslibrary's, regenerated with an added f projector that was set by agreement with VASP.", "Tm's empty 4f level may really lie below the conduction band, and narrow the gap.", "In our tests on oxides of divalent Mn or Ni, the gap in r²SCAN with a U was mostly too narrow, by up to 1.8 eV.", "r²SCAN+U can choose the wrong magnetic order, or give one to a crystal that really has none."], "values": {"mean_charges_e": {"Ba": 1.54, "Tm": 2.16, "Ni": 1.19, "O": -1.41}, "mean_basin_volumes_Å3": {"Ba": 22.0, "Tm": 11.8, "Ni": 9.4, "O": 12.6}}, "structure": {"cell": {"a": 12.132, "b": 5.626, "c": 6.92}, "sites": [["Ba", "4c", 0.096, 0.25, 0.078], ["Tm", "4c", 0.208, 0.25, 0.6242], ["Tm", "4c", 0.4259, 0.25, 0.9011], ["Ni", "4c", 0.343, 0.25, 0.3051], ["O", "4c", 0.3955, 0.25, 0.5774], ["O", "8d", 0.0648, 0.5026, 0.6685], ["O", "8d", 0.2251, 0.5004, 0.3658]], "relaxed_in": "r²SCAN+U (U = 2.4 eV on Ni)", "starting_structure": "a measured one from the Crystallography Open Database"}, "ground_state": {"method": "r²SCAN+U", "program": "our DFT code", "energy_above_hull_meV_per_atom": 0, "magnetic_order_without_4f_moments": "antiferromagnetic"}, "run_times": {"this_property": ["Our DFT code, r²SCAN+U single point with Bader charges (36 atoms, 80 k-points, spin-polarised): 2.4 min on 16 vCPUs (AMD EPYC)."]}}